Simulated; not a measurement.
{"formula": "Y5Mo2C7", "space_group": "Cmmm", "property": "electric field gradients and quadrupole couplings", "method": {"name": "r²SCAN", "program": "dft", "known_error": "In our tests on 74 crystals, 83 quadrupole couplings of various elements lay typically 10% from the measured ones, and within 25% four times in five, though small ones can be far off."}, "notes": ["The gradients are for atoms at rest. Vzz is the tensor's principal value of largest size. A coupling is the size of eQVzz/h, for the isotope's tabulated quadrupole moment Q (Stone, IAEA, INDC(NDS)-0833, 2021). A site's number counts its element's sites in the structure's order."], "structure": {"cell": {"a": 8.064, "b": 14.784, "c": 3.431}, "sites": [["Y", "2a", 0, 0, 0], ["Y", "8q", 0.2031, 0.3707, 0.5], ["Mo", "4i", 0, 0.2123, 0], ["C", "2b", 0.5, 0, 0], ["C", "4e", 0.25, 0.25, 0], ["C", "4g", 0.3331, 0, 0], ["C", "4j", 0, 0.125, 0.5]], "relaxed_in": "r²SCAN", "starting_structure": "a guess, made by putting other elements into another crystal's structure, and relaxing or resizing it with learned potentials"}, "values": {"sites": {"Y1": {"Vzz_1e21_V_per_m2": 12.5, "asymmetry": 0.13}, "Y2": {"Vzz_1e21_V_per_m2": 6.38, "asymmetry": 0.17}, "Mo": {"Vzz_1e21_V_per_m2": -17.3, "asymmetry": 0.68, "Vzz_axis": "along a", "isotope": "95Mo", "quadrupole_coupling_size_MHz": 9.19, "highest_NQR_line_MHz": 2.57}, "C1": {"Vzz_1e21_V_per_m2": -4.36, "asymmetry": 0.12}, "C2": {"Vzz_1e21_V_per_m2": -2.52, "asymmetry": 0.14}, "C3": {"Vzz_1e21_V_per_m2": -0.58, "asymmetry": 0.1}, "C4": {"Vzz_1e21_V_per_m2": -0.35, "asymmetry": 0.75}}}, "ground_state": {"method": "r²SCAN", "program": "dft", "energy_above_hull_meV_per_atom": 0, "magnetic_order": "none"}, "notes_on_the_results": {"notes": ["By Löwdin's projections, Mo's d orbitals hold 4.95 electrons, and dxy + dx²−y² − (dxz + dyz)/2 − dz² is +0.01, with z along the axis of Vzz. These counts move charge from anions to cations, so they compare only between sites with like neighbours, and to about 0.03 electron. A positive imbalance makes Vzz more positive, but uneven p orbitals, which aren't counted, often outweigh it.", "At Y1, Y2, C1, C2, C3 and C4, a coarser mesh of k-points may change the gradient by up to a quarter, or by 0.04 × 10²¹ V/m² where it is small."]}, "run_times": {"this_property": ["r²SCAN single point with electric field gradients, 2 runs (14 atoms): 9 s (432 k-points) and 10 s (936 k-points) on 16 vCPUs (AMD EPYC).", "r²SCAN single point (14 atoms, 432 k-points): 12 s on 16 vCPUs (AMD EPYC).", "Together these used 8.3 vCPU-minutes."]}}